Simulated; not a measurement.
{"formula": "RbSrBr2Cl", "space_group": "Cmcm", "property": "spin–orbit splittings at the band edges", "method": {"name": "r²SCAN with spin–orbit coupling", "program": "dft", "known_error": "In our tests on 11 semiconductors with no atom heavier than tellurium, r²SCAN's split-off energies were typically 5% under the measured ones (in Carrier and Wei, arXiv:cond-mat/0403409), while its gaps are usually too narrow, and its spin splittings have had only one test against measurement (Sakano et al., arXiv:1205.3005)."}, "notes": ["The bands, and so the gap, were made self-consistent with spin–orbit coupling, with no atom moved.", "The crystal has an inversion, which with time reversal keeps every level twofold, so no band's spins are split.", "The remaining notes are on the crystal's structure and ground state.", "The gap of a halide in r²SCAN+rVV10 is typically 25 to 35% too narrow, by our tests."], "values": {"r²SCAN_gap_without_the_coupling_eV": 5.31, "r²SCAN_gap_with_the_coupling_eV": 5.23, "valence_top_at": "Γ", "conduction_bottom_at": "Γ", "valence_spin_splitting_meV": 0, "valence_spin_splitting_coefficient_α_eV_Å": 0, "conduction_spin_splitting_meV": 0, "conduction_spin_splitting_coefficient_α_eV_Å": 0}, "structure": {"cell": {"a": 4.452, "b": 14.485, "c": 10.643}, "sites": [["Rb", "4c", 0, 0.2633, 0.25], ["Sr", "4a", 0, 0, 0], ["Br", "8f", 0, 0.3622, 0.5578], ["Cl", "4c", 0, 0.9282, 0.25]], "relaxed_in": "r²SCAN+rVV10", "starting_structure": "a calculated one, made by putting other elements into a structure from the Materials Project or the Crystallography Open Database and relaxing it with the learned potential PET-OMat"}, "ground_state": {"method": "r²SCAN+rVV10", "program": "dft", "energy_above_hull_meV_per_atom": 19, "magnetic_order": "none"}, "notes_on_the_results": {"notes": ["Without the coupling, neither edge is a threefold level that lies clear of the other bands, so no split-off energy is given."]}, "run_times": {"this_property": ["r²SCAN single point, 2 runs (10 atoms): 14 s (45 k-points) and 27 s (120 k-points) on 4 vCPUs (Intel Xeon).", "r²SCAN single point with band energies (10 atoms, 45 k-points, bands at 62 k-points): 5 s on 16 vCPUs (AMD EPYC).", "r²SCAN single point with band energies (10 atoms, 45 k-points, bands at 4 k-points): 8 s on 4 vCPUs (Intel Xeon).", "r²SCAN+SOC single point with band energies (10 atoms, 45 k-points, with a search for the band edges over many further k-points): 25 s on 16 vCPUs (Intel Xeon).", "Together these used 11 vCPU-minutes."]}}